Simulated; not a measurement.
{"material": "an amorphous solid of 9.2% Na₂O, 10.9% K₂O, 12.3% BaO, 8.1% Al₂O₃, 2.4% SiO₂, 57.2% P₂O₅ by moles", "nominal_atomic_percent": {"Al": 3.03, "Ba": 2.31, "K": 4.09, "Na": 3.45, "O": 65.2, "P": 21.47, "Si": 0.44}, "how_its_cells_were_made": "The learned potential PET-MAD-S 1.6 cooled 6 melts of about 100 atoms (starting temperature 2600 to 3500 K) at 57 to 76 K/ps, with its pressure corrected to DFT's, to 45% of their starting temperature, and then to 300 K in a few ps. VASP, in r²SCAN+rVV10 without spin, then relaxed each glass's atoms and volume at 0 K. Springs kept the hot anions from pairing. So fast a quench leaves more disorder than a real glass has, and the composition may really crystallise or unmix.", "cell": "Number 1 of 6. One cell's values scatter about the glass's.", "atoms_in_the_cell": {"Al": 3, "Ba": 2, "K": 4, "Na": 4, "O": 65, "P": 21, "Si": 1}, "structure": {"method": "A learned potential's quench, last relaxed in r²SCAN+rVV10 by our DFT code.", "cubic_cell_side_angstrom": 11.406, "positions_angstrom": {"Al": [[3.02, 3.73, 9.13], [7.59, 4.32, 8.56], [10.94, 11.38, 4.66]], "Ba": [[5.89, 10.0, 9.22], [8.34, 7.38, 0.58]], "K": [[7.1, 2.2, 0.82], [2.6, 11.07, 6.68], [0.75, 8.54, 0.45], [10.56, 6.66, 7.75]], "Na": [[4.42, 1.74, 3.26], [4.97, 7.78, 4.83], [11.37, 4.95, 1.74], [3.75, 8.86, 1.86]], "O": [[3.78, 6.92, 0.3], [6.1, 0.42, 2.51], [2.66, 10.31, 0.47], [3.67, 0.0, 9.0], [4.44, 6.65, 7.09], [8.26, 4.55, 4.47], [9.63, 10.15, 8.22], [7.81, 9.99, 2.51], [1.45, 3.67, 5.1], [1.91, 6.55, 7.65], [10.61, 4.14, 9.75], [6.94, 6.54, 5.33], [6.1, 5.85, 11.29], [2.6, 8.57, 5.26], [0.3, 1.51, 4.9], [8.22, 3.43, 10.06], [10.54, 7.01, 2.49], [0.8, 3.42, 0.22], [11.1, 3.31, 3.2], [4.63, 6.17, 3.0], [8.67, 5.68, 9.53], [7.78, 6.47, 2.9], [2.68, 0.87, 2.14], [9.41, 4.89, 0.46], [4.95, 0.88, 5.38], [8.18, 2.27, 5.8], [1.35, 3.23, 9.11], [11.12, 1.71, 10.14], [5.47, 9.41, 3.18], [8.29, 9.98, 10.34], [1.46, 5.63, 3.43], [10.48, 3.55, 5.64], [5.29, 9.99, 6.49], [9.45, 6.69, 4.81], [6.06, 5.19, 8.36], [3.36, 4.45, 7.58], [0.11, 0.41, 7.73], [10.22, 8.37, 9.9], [4.73, 7.03, 9.47], [3.42, 4.66, 1.35], [4.12, 2.45, 9.38], [2.92, 5.67, 5.49], [5.49, 3.74, 2.41], [10.75, 10.75, 10.38], [9.94, 9.53, 1.39], [8.64, 4.52, 7.15], [1.46, 6.1, 0.46], [9.87, 11.3, 3.26], [6.95, 0.35, 6.93], [6.91, 10.8, 4.68], [9.6, 8.95, 3.85], [9.57, 0.98, 0.59], [9.79, 11.14, 5.98], [5.28, 0.72, 10.78], [3.16, 4.96, 10.34], [6.98, 2.62, 7.99], [1.67, 8.78, 2.87], [0.66, 0.45, 0.73], [0.21, 7.8, 4.74], [9.06, 1.16, 7.9], [6.62, 7.68, 7.97], [0.79, 10.21, 4.75], [5.74, 8.37, 11.35], [2.77, 1.26, 11.03], [3.45, 4.03, 3.73]], "P": [[4.03, 1.05, 10.02], [0.36, 3.16, 10.26], [4.45, 4.76, 2.6], [5.84, 11.18, 5.81], [5.62, 6.63, 8.19], [9.36, 10.01, 2.66], [9.2, 4.55, 10.43], [3.04, 5.84, 7.06], [0.07, 2.98, 4.57], [2.83, 5.62, 0.25], [2.25, 4.82, 4.35], [10.79, 0.66, 11.28], [6.42, 10.54, 3.15], [7.75, 1.65, 7.16], [9.65, 9.74, 9.8], [1.48, 8.87, 4.34], [10.14, 0.02, 7.43], [2.32, 0.3, 0.83], [7.92, 6.11, 4.32], [10.36, 7.53, 3.85], [5.22, 7.01, 11.02]], "Si": [[8.87, 3.8, 5.77]]}}, "density": {"method": "The volume that VASP's r²SCAN+rVV10 gave after the learned potential's quench.", "known_error": "It was 4% from the measured density (root mean square) in 45 oxide glasses and dense films.", "g_per_cm3": 2.6}, "thermal_conductivity": {"method": "Calculated by the harmonic theory of Allen and Feldman, in r²SCAN+rVV10 without spin, by our plane-wave PAW DFT code. That relaxed the cell's atoms again at its volume, to 0.003 eV/Å, and found its force constants by perturbation theory, at 500 eV and Γ. They were interpolated to 4×4×4 wavevectors, with the long-ranged forces of the Born charges. A mode's diffusivity sums its couplings to the others by the heat flux, and we gave that sum's delta function a Gaussian's standard deviation of 1.4 meV, which is four spacings of the lower half of the modes. The modes have Bose–Einstein statistics, and the structure is frozen at every temperature. Anharmonicity, the long free paths of sound waves, any electrons' heat and a film's interfaces are left out.", "known_error": "It usually reads low, and it failed its check on films. For about 55 bulk oxide glasses at room temperature, it gave a median 0.8 of the measured value, and 0.65 to 1.1 for eight in ten. About a quarter of those were measured as diffusivities, which we multiplied by our own heat capacities. For 19 oxide and nitride films the median was 0.8 too, but that range was 0.5 to 1.6, and it predicted the changes between one laboratory's films no better than assuming none. In–Zn and In–Ga–Zn oxides read 0.45 to 0.75, and no oxide of Hf or Zr could be checked. Other temperatures are nearly unchecked, and the cold values can be much lower still, as Si₃N₄'s was at 100 K.", "at_300_k_w_per_m_k": 0.44, "along_x_y_and_z_at_300_k_w_per_m_k": [0.437, 0.444, 0.439], "by_temperature_w_per_m_k": {"100 K": 0.277, "150 K": 0.34, "200 K": 0.383, "250 K": 0.415, "300 K": 0.44, "400 K": 0.477, "500 K": 0.501, "600 K": 0.518}}, "dielectric_response": {"method": "Perturbation theory in r²SCAN+rVV10 by our DFT code, on a shifted 2×2×2 mesh, with the ions' part from the harmonic modes at Γ. One soft mode can dominate that part in a cell.", "known_error": "These weren't themselves checked against measurements. In 356 oxide cells both constants were a median 2% above those of a method in VASP, whose static constant erred by about 25% against measured oxides. That one was 1.6 to 1.8 times too high for five of nine films with much La or Zr, and only 0.4 to 0.6 of the four highest measured constants, those of Nb₂O₅, SrTa₂O₆, LaLuO₃ and a bismuth borate.", "electronic_dielectric_constant": 2.25, "static_dielectric_constant": 5.22, "mean_born_charges_e": {"Al": 2.84, "Ba": 2.59, "K": 1.22, "Na": 1.13, "O": -1.48, "P": 3.33, "Si": 3.18}}, "run_times": ["r²SCAN+rVV10 relaxation, perturbation theory with a field and Allen–Feldman sums in our DFT code (100 atoms): 535 s on 16 vCPUs (AMD EPYC)."]}